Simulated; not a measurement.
{"formula": "K3ScS3", "space_group": "C2/m", "property": "band gap", "method": {"name": "HSE06, without phonons or spin–orbit coupling, but for the values that name the coupling", "program": "dft", "known_error": "In our tests on 150 semiconductors to which it gave 1 to 4 eV, HSE06 missed the measured gap by 0.3 eV on average, and was up to about 1 eV too narrow in ionic ones."}, "notes": ["Coordinates of k are in the reciprocal axes of the conventional cell."], "structure": {"cell": {"a": 8.6, "b": 13.129, "c": 7.63, "beta": 100.06}, "sites": [["K", "4g", 0, 0.179, 0], ["K", "4h", 0, 0.2495, 0.5], ["K", "4i", 0.3863, 0, 0.1361], ["Sc", "4i", 0.177, 0, 0.6426], ["S", "4i", 0.1007, 0, 0.3124], ["S", "8j", 0.1938, 0.3511, 0.2259]], "relaxed_in": "r²SCAN+rVV10", "starting_structure": "a calculated one from the Alexandria database"}, "values": {"band_gap_eV": 3.65, "gap_type": "direct", "valence_top_at": "zone-boundary point k = (0, 1, 0.5)", "conduction_bottom_at": "zone-boundary point k = (0, 1, 0.5)", "least_direct_gap_eV": 3.65, "band_gap_with_spin_orbit_eV": 3.65}, "ground_state": {"method": "r²SCAN+rVV10", "program": "dft", "energy_above_hull_meV_per_atom": 28, "band_gap_eV": 2.88, "magnetic_order": "none"}, "notes_on_the_results": {"notes": ["The conduction bands are as low at Γ, to within 0.01 eV.", "Spin–orbit coupling doesn't change the gap in r²SCAN on this structure, and so is taken not to change HSE06's."]}, "run_times": {"this_property": ["HSE06 single point with band energies (14 atoms, 3×3×3 k-mesh, bands at 6 k-points): 21 s on 16 vCPUs (AMD EPYC).", "r²SCAN single point (14 atoms, 3×3×3 k-mesh): 8 s on 4 vCPUs (Intel Xeon).", "r²SCAN single point (14 atoms, 96 k-points): 12 s on 16 vCPUs (Intel Xeon).", "r²SCAN single point with band energies (14 atoms, 3×3×3 k-mesh, bands at 44 k-points): 7 s on 16 vCPUs (AMD EPYC).", "r²SCAN single point with band energies (14 atoms, 3×3×3 k-mesh, bands at 15 k-points): 11 s on 4 vCPUs (AMD EPYC).", "r²SCAN+SOC single point with band energies (14 atoms, 3×3×3 k-mesh, with a search for the band edges over many further k-points): 12 s on 16 vCPUs (Intel Xeon).", "Together these used 15 vCPU-minutes.", "Of these, the runs added for a study of the band edges with spin–orbit coupling (methods run: r²SCAN, r²SCAN+SOC) used 9.5 vCPU-minutes.", "A calculation may also rest on runs that weren't added for it."]}}